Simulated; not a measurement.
{"formula": "AuRhF6", "space_group": "R-3", "property": "dielectric response", "method": {"name": "r²SCAN finite displacements for the vibrations and the Born charges, by forces and Berry phases, and HSE06 perturbation theory for the electronic permittivity, at 0 K, in its magnetic order", "program": "dft", "known_error": "In our tests of this method on magnetic insulators in which HSE06 gave a value, most of them with a U, the electronic permittivity was typically 5% from the measured one (12 crystals, whose mean errors reached 10%), and the static one typically 7% (15, many measured at room temperature, whose mean errors reached 21%), but no tested crystal had a moment on a 4d or 5d metal."}, "notes": ["Perturbation theory here doesn't take r²SCAN with spin, so the electronic permittivity is HSE06's, on the same structure.", "The indices and the reflectance, at normal incidence, hold well below the gap and above the vibrations, and the polarisability is by Clausius and Mossotti's relation. A single permittivity is a mean over directions, and the single index and the reflectance follow from the mean electronic permittivity. The principal indices are listed lowest first, and the birefringence is their spread.", "Tensors have x along a and y in the plane of a and b, and a Born tensor is that of the atom at its site's listed position, with a row for each direction of the field.", "The listed frequencies are harmonic, at Γ and transverse, with each degenerate set given once. Stability away from Γ wasn't calculated.", "The values leave out spin–orbit coupling.", "The remaining notes are on the crystal's structure and ground state.", "The magnetic orders were compared without spin–orbit coupling, which is strong on Rh, and can change which is lowest.", "r²SCAN can choose the wrong magnetic order, or give one to a crystal that really has none."], "caution": "Some of these results are doubtful; see the notes after them.", "structure": {"cell": {"a": 5.013, "c": 14.342}, "sites": [["Au", "3a", 0, 0, 0], ["Rh", "3b", 0, 0, 0.5], ["F", "18f", 0.0126, 0.3225, 0.4212]], "relaxed_in": "r²SCAN", "starting_structure": "a calculated one, made by putting other elements into a structure from the Materials Project or the Crystallography Open Database and relaxing it with the learned potential PET-OMat"}, "values": {"static_permittivity": 10.9, "electronic_permittivity": 7.06, "ionic_permittivity": 3.89, "refractive_index": 2.66, "principal_refractive_indices": [2.561, 2.561, 2.84], "birefringence": 0.279, "reflectance_below_the_gap": 0.205, "electronic_polarisability_Å3_per_formula_unit": 16.6, "static_permittivity_tensor": [[10.4, 0, 0], [0, 10.4, 0], [0, 0, 12.0]], "electronic_permittivity_tensor": [[6.56, 0, 0], [0, 6.56, 0], [0, 0, 8.06]], "born_charges_e": [{"site": "Au", "mean": 4.43, "tensor": [[4.28, 0.08, 0], [-0.08, 4.28, 0], [0, 0, 4.72]]}, {"site": "Rh", "mean": 0.1, "tensor": [[0.38, -2.12, 0], [2.12, 0.38, 0], [0, 0, -0.47]]}, {"site": "F", "mean": -0.75, "tensor": [[-0.74, 0.96, -0.66], [0.28, -0.81, 0.22], [-0.45, 0.86, -0.71]]}], "infrared_active_frequencies_cm-1": [147, 150, 203, 244, 360, 378, 525, 525], "permittivity_that_each_adds": [1.93, 0.8, 0.17, 0.33, 0.01, 0.0, 0.19, 0.47], "other_optical_frequencies_cm-1": [138, 209, 261, 265, 462, 462], "highest_polar_longitudinal_frequency_cm-1": 554}, "ground_state": {"method": "r²SCAN", "program": "dft", "energy_above_hull_meV_per_atom": 51, "magnetic_order": "ferromagnetic"}, "notes_on_the_results": {"notes": ["For one entry of the Born tensor of the site Rh, r²SCAN gives −0.47 e and HSE06 gives 2.28 e. So large a difference is rare in our runs, and either calculation's Born charges may be far off, as may any figure that rests on them.", "Of the 3.89 that the ions add to the mean permittivity, 1.93 comes from the vibration at 147 cm⁻¹ (kinetic energy 43% F, 39% Au and 18% Rh), 0.80 from that at 150 cm⁻¹ (51% F and 41% Au) and 0.47 from that at 525 cm⁻¹ (75% F and 25% Rh). The polar vibrations' mean frequency, weighted by what each adds and taken over inverse squares, is 169 cm⁻¹.", "The lowest optical vibration's kinetic energy is 100% F, and the highest one's 75% F and 25% Rh.", "Where the gap without exact exchange is narrow or closed, as it is here, HSE06's electronic permittivity can be far off.", "The structure's symmetry forbids piezoelectricity.", "For comparison, the crystal was relaxed again and calculated wholly in PBEsol, with a U of 2.5 eV on Au and 3.5 eV on Rh. Its volume there is 0.6% smaller. Its gap on the k-mesh is then 0.71 eV. That gives a mean electronic permittivity of 8.12 and a static one of 10.4, with the lowest vibration at 140 cm⁻¹. That relaxation, and any run in PBEsol with phonons or Berry phases, count in this record's times, but not in its values.", "The remaining notes are on the crystal's structure and ground state.", "Without a U, the gap in r²SCAN of a compound with moments on an open d shell can be several times too narrow."]}, "run_times": {"this_property": ["r²SCAN finite-difference Γ-point phonons with their ground state (8 atoms, 432 k-points, spin-polarised): 3.0 min on 16 vCPUs (Intel Xeon).", "r²SCAN single point with Berry-phase polarisation (8 atoms, 8×8×8 k-mesh, spin-polarised): 18 s on 4 vCPUs (Intel Xeon).", "r²SCAN single point with Berry-phase polarisation, 8 runs (8 atoms, 8×8×8 k-mesh, spin-polarised): 12 to 34 s each on 16 vCPUs, summing to 3.4 min.", "HSE06 single point (8 atoms, 98 k-points, spin-polarised): 9 s on 16 vCPUs (AMD EPYC).", "HSE06 DFPT permittivity and Born charges with their ground state (8 atoms, 98 k-points, further k-points of its own for the field's response, spin-polarised): 90 s on 32 vCPUs (AMD EPYC).", "PBEsol+U single point, 3 runs (8 atoms, spin-polarised): from 4 s (98 k-points) to 17 s (432 k-points) on 4 vCPUs, summing to 29 s.", "PBEsol+U relaxation (8 atoms, 200 k-points, spin-polarised, 5 steps): 26 s on 4 vCPUs (Intel Xeon).", "PBEsol+U single point with band energies (8 atoms, 432 k-points, bands at 248 k-points, spin-polarised): 10 s on 16 vCPUs (AMD EPYC).", "PBEsol+U single point with band energies, 2 runs (8 atoms, 432 k-points, spin-polarised): 18 s (bands at 15 k-points) and 23 s (bands at 41 k-points) on 4 vCPUs (Intel Xeon).", "PBEsol+U DFPT Γ-point phonons, permittivity and Born charges with their ground state (8 atoms, 6×6×6 k-mesh, further k-points of its own for the field's response, spin-polarised): 79 s on 16 vCPUs (Intel Xeon).", "Together these used 3.1 vCPU-hours."]}}